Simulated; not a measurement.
{"formula": "BaAg5In", "space_group": "I-4m2", "property": "electric field gradients and quadrupole couplings", "method": {"name": "r²SCAN", "program": "dft", "known_error": "In our tests on 74 crystals, 83 quadrupole couplings of various elements lay typically 10% from the measured ones, and within 25% four times in five, though small ones can be far off."}, "notes": ["The gradients are for atoms at rest. Vzz is the tensor's principal value of largest size. A coupling is the size of eQVzz/h, for the isotope's tabulated quadrupole moment Q (Stone, IAEA, INDC(NDS)-0833, 2021). A site's number counts its element's sites in the structure's order.", "Spin–orbit coupling is left out, which can move the gradients at and beside In. In our tests it moved some heavy elements' by next to nothing, and Bi's in Bi₂Se₃ by over half."], "caution": "Some of these results are doubtful; see the notes after them.", "structure": {"cell": {"a": 7.36, "c": 5.665}, "sites": [["Ba", "2a", 0, 0, 0], ["Ag", "2c", 0, 0.5, 0.25], ["Ag", "8g", 0.3094, 0.3094, 0], ["In", "2d", 0, 0.5, 0.75]], "relaxed_in": "r²SCAN", "starting_structure": "a calculated one, made by putting other elements into a structure from the Materials Project or the Crystallography Open Database and relaxing it with the learned potential PET-OMat"}, "values": {"sites": {"Ba": {"Vzz_1e21_V_per_m2": -3.43, "asymmetry": 0.0, "isotope": "137Ba", "quadrupole_coupling_size_MHz": 19.6, "highest_NQR_line_MHz": 9.78}, "Ag1": {"Vzz_1e21_V_per_m2": null}, "Ag2": {"Vzz_1e21_V_per_m2": -6.23, "asymmetry": 0.85}, "In": {"Vzz_1e21_V_per_m2": -0.85, "asymmetry": 0.0, "Vzz_axis": "along c (towards a neighbouring Ag)", "isotope": "115In", "quadrupole_coupling_size_MHz": 15.9, "highest_NQR_line_MHz": 2.65}}}, "ground_state": {"method": "r²SCAN", "program": "dft", "energy_above_hull_meV_per_atom": 27, "magnetic_order": "none"}, "notes_on_the_results": {"notes": ["In 10²¹ V/m², Vzz comes out as +0.21 (asymmetry 0.00) at Ag1. That isn't given as a value, since it changes much with the k-points.", "At In, a coarser mesh of k-points changes the gradient by 16%.", "By Löwdin's projections, In's p orbital along the axis of Vzz holds 0.88 electrons, and the two across it 0.88 each on average. These counts move charge from anions to cations, so they compare only between sites with like neighbours, and to about 0.03 electron. In our tests an imbalance of under 0.2 electron followed the gradient poorly.", "At Ba and Ag2, a coarser mesh of k-points may change the gradient by up to a quarter, or by 0.04 × 10²¹ V/m² where it is small.", "Where the asymmetry is near 1, Vzz's sign and axis say little.", "The remaining notes are on the crystal's structure and ground state.", "Another structure of this formula, one from Alexandria in space group Pnma, lies 27 meV per atom below the crystal."]}, "run_times": {"this_property": ["r²SCAN single point with electric field gradients (7 atoms, 2,592 k-points): 17 s on 16 vCPUs (AMD EPYC).", "r²SCAN single point with electric field gradients (7 atoms, 11×11×11 k-mesh): 35 s on 4 vCPUs (AMD EPYC).", "r²SCAN single point (7 atoms, 9×9×9 k-mesh): 38 s on 4 vCPUs (AMD EPYC).", "Together these used 9.4 vCPU-minutes."]}}